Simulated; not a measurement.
{"formula": "Tl2ZnSnF6", "space_group": "R-3", "property": "effective masses", "method": {"name": "r²SCAN without spin–orbit coupling or phonons, as the bare bands' conductivity masses, averaged over each edge's carriers at 300 K", "program": "The DFT code and BoltzTraP2 26.3.1", "known_error": "Without spin–orbit coupling, masses in compounds of Tl, Pb, Bi, Po or At can be far off, and in our tests on two lead chalcogenides were about four times the measured ones or more."}, "notes": ["A carrier's mass is the harmonic mean over directions.", "The distance to the next band is the least at one k-point, among the states within 0.1 eV of the edge.", "Spin–orbit coupling on its heavy atoms can change the masses markedly.", "Coordinates of k are in the reciprocal axes of the conventional cell.", "The remaining notes are on the crystal's structure and ground state.", "Without spin–orbit coupling, the gap in r²SCAN of a halide of Tl or Pb is typically about 10% too narrow.", "With spin–orbit coupling a gap in r²SCAN is usually too narrow, so it needn't be nearer the real one than the gap without."], "values": {"electron_mass_mₑ": 0.78, "electron_masses_by_direction_mₑ": {"in the ab plane": 0.99, "along c": 0.54}, "electron_density_of_states_mass_mₑ": 2.5, "effective_density_of_conduction_states_at_300_K_per_cm3": 1e+20, "conduction_bottom_at": "near k = (0.25, 0.2, 1.49)", "distance_to_the_next_conduction_band_eV": 0.78, "hole_mass_mₑ": 1.7, "hole_masses_by_direction_mₑ": {"in the ab plane": 1.5, "along c": 2.1}, "hole_density_of_states_mass_mₑ": 5.5, "effective_density_of_valence_states_at_300_K_per_cm3": 3.2e+20, "valence_top_at": "zone-boundary point k = (0, 0.5, 1)", "distance_to_the_next_valence_band_eV": 1.79}, "structure": {"cell": {"a": 6.273, "c": 14.71}, "sites": [["Tl", "6c", 0, 0, 0.2444], ["Zn", "3a", 0, 0, 0], ["Sn", "3b", 0, 0, 0.5], ["F", "18f", 0.0336, 0.4766, 0.7481]], "relaxed_in": "r²SCAN", "starting_structure": "a calculated one from the Alexandria database"}, "ground_state": {"method": "r²SCAN", "program": "dft", "energy_above_hull_meV_per_atom": 71, "magnetic_order": "none"}, "run_times": {"this_property": ["r²SCAN single point with band energies, 2 runs (10 atoms, 4×4×4 k-mesh): 8 s (bands at 1 k-point) and 13 s (bands at 60 k-points) on 4 vCPUs (Intel Xeon).", "r²SCAN single point with band energies, 4 runs (10 atoms, 4×4×4 k-mesh): from 11 s (bands at 267 k-points) to 21 s (bands at 320 k-points) on 16 vCPUs (Intel Xeon), summing to 59 s.", "BoltzTraP2, band interpolation and Boltzmann transport (10 atoms, 2 bands, 567 irreducible k-points): 7 s on 4 vCPUs (AMD EPYC).", "Together these used 18 vCPU-minutes."]}}